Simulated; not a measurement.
{"formula": "RaSrBiCmO6", "space_group": "P-1", "property": "electric field gradients and quadrupole couplings", "method": {"name": "r²SCAN", "program": "dft", "known_error": "In our tests on 74 crystals, none a known magnet or with a U, 83 quadrupole couplings lay typically 10% from the measured ones, but small ones can be far off, and in four salts with nearly degenerate d orbitals Fe's Mössbauer splittings were mostly 1.6 to 3 times too large."}, "notes": ["The gradients are for atoms at rest. Vzz is the tensor's principal value of largest size. A coupling is the size of eQVzz/h, for the isotope's tabulated quadrupole moment Q (Stone, IAEA, INDC(NDS)-0833, 2021, and for Bi arXiv:2503.19488). A site's number counts its element's sites in the structure's order. The gradients are calculated with harder PAW data than usual, which can change the gradients at elements other than Bi by about a tenth.", "Spin–orbit coupling is left out, which can move the gradients at and beside Bi and Cm. In our tests it moved some heavy elements' by next to nothing, and Bi's in Bi₂Se₃ by over half.", "The gradients are those of the magnetic state, whose order, uneven filling of the orbitals or slight distortion can give a site a gradient or an asymmetry that the structure's symmetry forbids. Where it makes a site's atoms differ, the largest is given. An NQR line leaves out the hyperfine field of that order, which would split it.", "The remaining notes are on the crystal's structure and ground state.", "Nearly all the compounds of Cm and Ra from which the hull is built are copies of like elements' compounds, so a missing competing phase is likelier than usual.", "The ground state's band edges weren't searched for again with spin–orbit coupling, so its gap with that may be too wide. The ground state's two gaps alone don't show whether spin–orbit coupling has inverted the bands.", "With spin–orbit coupling a gap in r²SCAN is usually too narrow, unless the bands are inverted, so it needn't be nearer the real one than the gap without.", "r²SCAN can choose the wrong magnetic order, or give one to a crystal that really has none."], "caution": "Some of these results are doubtful; see the notes after them.", "values": {"sites": {"Ra": {"Vzz_1e21_V_per_m2": 7.82, "asymmetry": 0.52}, "Sr": {"Vzz_1e21_V_per_m2": -7.76, "asymmetry": 0.38, "isotope": "87Sr", "quadrupole_coupling_size_MHz": 57.3, "highest_NQR_line_MHz": 9.43}, "Bi1": {"Vzz_1e21_V_per_m2": -4.42, "asymmetry": 0.1, "Vzz_axis": "at 21° to its shortest bond (to O)", "isotope": "209Bi", "quadrupole_coupling_size_MHz": 45.1, "highest_NQR_line_MHz": 7.52}, "Bi2": {"Vzz_1e21_V_per_m2": -4.74, "asymmetry": 0.13, "Vzz_axis": "at 29° to its shortest bond (to O)", "isotope": "209Bi", "quadrupole_coupling_size_MHz": 48.4, "highest_NQR_line_MHz": 8.05}, "Cm1": {"Vzz_1e21_V_per_m2": null}, "Cm2": {"Vzz_1e21_V_per_m2": null}, "O1": {"Vzz_1e21_V_per_m2": 8.33, "asymmetry": 0.04, "isotope": "17O", "quadrupole_coupling_size_MHz": 5.16, "highest_NQR_line_MHz": 1.55}, "O2": {"Vzz_1e21_V_per_m2": 8.54, "asymmetry": 0.12, "isotope": "17O", "quadrupole_coupling_size_MHz": 5.29, "highest_NQR_line_MHz": 1.58}, "O3": {"Vzz_1e21_V_per_m2": 8.56, "asymmetry": 0.12, "isotope": "17O", "quadrupole_coupling_size_MHz": 5.3, "highest_NQR_line_MHz": 1.58}, "O4": {"Vzz_1e21_V_per_m2": 8.49, "asymmetry": 0.02, "isotope": "17O", "quadrupole_coupling_size_MHz": 5.26, "highest_NQR_line_MHz": 1.58}, "O5": {"Vzz_1e21_V_per_m2": 8.46, "asymmetry": 0.04, "isotope": "17O", "quadrupole_coupling_size_MHz": 5.24, "highest_NQR_line_MHz": 1.57}, "O6": {"Vzz_1e21_V_per_m2": 8.5, "asymmetry": 0.1, "isotope": "17O", "quadrupole_coupling_size_MHz": 5.26, "highest_NQR_line_MHz": 1.57}}}, "structure": {"cell": {"a": 6.128, "b": 6.137, "c": 8.681, "alpha": 90.21, "beta": 90.11, "gamma": 89.79}, "sites": [["Ra", "2i", 0.0061, 0.5148, 0.2498], ["Sr", "2i", 0.5023, 0.0233, 0.2511], ["Bi", "1a", 0, 0, 0], ["Bi", "1h", 0.5, 0.5, 0.5], ["Cm", "1b", 0, 0, 0.5], ["Cm", "1e", 0.5, 0.5, 0], ["O", "2i", 0.0766, -0.0212, 0.7609], ["O", "2i", 0.2104, 0.2703, 0.0169], ["O", "2i", 0.2279, 0.291, 0.4865], ["O", "2i", 0.2758, 0.7984, 0.0497], ["O", "2i", 0.3025, 0.7797, 0.4526], ["O", "2i", 0.4529, 0.5547, 0.7394]], "relaxed_in": "r²SCAN", "starting_structure": "a guess, made by putting other elements into another crystal's structure, with its cell estimated from like compounds, by learned potentials and a fit to DFT's volumes"}, "ground_state": {"method": "r²SCAN", "program": "dft", "energy_above_hull_meV_per_atom": 26, "magnetic_order": "antiferromagnetic"}, "notes_on_the_results": {"notes": ["In 10²¹ V/m², Vzz comes out as −12.1 (asymmetry 0.53) at Cm1 and −11.4 (asymmetry 0.54) at Cm2. That isn't given as a value, since the f shell may be partly filled, and this calculation can't be relied on for which of its orbitals are filled.", "By Löwdin's projections, Bi1's p orbital along the axis of Vzz holds 0.57 electrons, and the two across it 0.57 each on average; Bi2's p orbital along the axis of Vzz holds 0.57 electrons, and the two across it 0.57 each on average. These counts move charge from anions to cations, so they compare only between sites with like neighbours, and to about 0.03 electron. In our tests an imbalance of under 0.2 electron followed the gradient poorly.", "The remaining notes are on the crystal's structure and ground state.", "At its size, the gap in r²SCAN is typically 20 to 40% too narrow, by our tests, and can be under half the real one."]}, "run_times": {"this_property": ["r²SCAN single point with electric field gradients (40 atoms, 54 k-points, spin-polarised, 800 eV cutoff): 4.5 min on 16 vCPUs (Intel Xeon).", "r²SCAN single point (40 atoms, 54 k-points, spin-polarised): 2.6 min on 16 vCPUs (Intel Xeon).", "Together these used 1.9 vCPU-hours."]}}